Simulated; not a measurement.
{"material": "amorphous Al₁O₀.₃₃N₀.₇₈ on monolayer MoSe₂", "family": "amorphous insulators on monolayer channels", "design": {"channel": "MoSe2", "host": "Al", "guest": null, "share": 0.1, "nitrogen": 0.7}, "what": "one periodic stack of amorphous Al₁O₀.₃₃N₀.₇₈ and monolayer MoSe₂, with two interfaces", "formula": "Al78Mo12H8N62O28Se24", "method": "A stack is periodic, with one perfect trigonal prismatic sheet of 12 formula units between the two faces of a film of the insulator. The film was melted and quenched alone by the learned potential PET-MAD, with every mass set to 25 u, and four hydrogens on each face, which extra anions balance (two H₂O in an oxide). Restraints kept it within 21 Å, the anions apart, and each hydrogen on an anion near its face. That potential, with D3's dispersion, laid the sheet on the film and set the stack's height. Then r²SCAN+rVV10 relaxed its atoms for up to about eight steps at Γ, and r²SCAN at one other k-point lined up the sheet and the film's middle by the potentials at their atoms. The insulator's edges are medians over 6 cells of the glass alone, which PET-MAD quenched and r²SCAN relaxed. They are from PBE0 with 1/ε∞ of exact exchange, in one snapshot of PET-MAD's zero-point and 300 K vibrations. The sheet is cut from the 2H crystal, as r²SCAN+rVV10 relaxes that. Its edges are the free sheet's in HSE06, each moved as spin–orbit coupling moves r²SCAN's. The code is our DFT code, but for the crystal, the spin–orbit shifts and the glass's ε∞, which are VASP's.", "check_against_measurements": {"summary": "This method failed its check, against 20 barriers for holes by photoemission on MoS₂ and WS₂ of one or more layers. A change of insulator was 1.31 eV off (root mean square), where 0.5 was allowed and predicting no change gives 1.28. The values were 1.0 eV off, and the worst, one each of TiO₂ and ZnO, 2.5 eV. Three changes of channel on silica were 0.95 eV off, against 0.57. Six conduction edges by internal photoemission were from 0.4 eV too low to 1.4 eV too high. These figures are from before hydrogen was tethered to the anions in the melt. The channel's gap, which the barrier for electrons subtracts, is unchecked, as are the density, the permittivity and the bonds.", "properties": {}}, "caveats": ["The barriers rest on the dipoles of the film's faces, which the potential and the assumed amount of hydrogen set, and the standard errors leave that out. The potential feels no long-range field, and nothing keeps a film unpolarised. So a stack's barriers are for the film's middle, between faces whose own can differ by 2 eV. An insulator that is grown on a sheet may meet it quite differently, and its screening of the sheet's gap isn't included.", "A stack has a gap if r²SCAN gives it over 0.3 eV at its one k-point. The others are averaged in, and the mean is unsound if they are the majority.", "By our own rule, a cell is partly crystallised if its cations' strongest Bragg peak is over half a perfect crystal's. Glassy ones have 0.15 to 0.4 of it, and some lie between.", "The hybrid's gaps of these glasses can miss those of real films by about 2 eV either way. Silica's is 9.9 eV against a measured 8.9 (Afanas'ev and Stesmans, 2000).", "The quick quench leaves defects in some films, such as molecules of water, or silicon with under four anions."], "this_stack": {"electron_barrier_ev": 1.466, "hole_barrier_ev": 1.097, "r2scan_gap_at_one_k_point_ev": 1.225}, "mean_of_all_stacks": {"electron_barrier_ev": 1.327, "hole_barrier_ev": 1.237, "percent_with_a_gap": 93.75}, "partly_crystallised": false, "strongest_bragg_peak_of_the_cations": 0.247, "closest_pair_across_without_hydrogen": {"atoms": "Se–Al", "angstrom": 2.8}, "hydrogens_on_no_anion": 0, "oxygens_with_two_or_more_hydrogens": 0, "quench_ps": 14.7, "structure_from_learned_potential": {"lattice_angstrom": [[11.46, 0.0, 0.0], [-5.73, 9.924, 0.0], [0.0, 0.0, 25.792]], "sites_fractional": [["Mo", 0.1828, 0.6888, 0.0617], ["Se", 0.849, 0.3546, 0.9972], ["Se", 0.848, 0.3563, 0.1257], ["Mo", 0.3489, 0.0229, 0.0615], ["Se", 0.0163, 0.6911, 0.9973], ["Se", 0.0151, 0.6891, 0.1242], ["Mo", 0.1828, 0.1897, 0.0618], ["Se", 0.848, 0.8613, 0.0007], ["Se", 0.8477, 0.8554, 0.1268], ["Mo", 0.3489, 0.5213, 0.0617], ["Se", 0.0135, 0.1882, 0.9984], ["Se", 0.0211, 0.1957, 0.1275], ["Mo", 0.515, 0.8542, 0.0623], ["Se", 0.1815, 0.5214, 0.9975], ["Se", 0.183, 0.5229, 0.126], ["Mo", 0.5163, 0.3545, 0.0603], ["Se", 0.1813, 0.0229, 0.9973], ["Se", 0.1827, 0.0232, 0.1264], ["Mo", 0.6813, 0.689, 0.0624], ["Se", 0.3484, 0.3551, 0.9968], ["Se", 0.3524, 0.3546, 0.1241], ["Mo", 0.8486, 0.0259, 0.0646], ["Se", 0.5158, 0.6891, 0.9975], ["Se", 0.5139, 0.686, 0.1267], ["Mo", 0.681, 0.1891, 0.0616], ["Se", 0.3489, 0.8545, 0.9985], ["Se", 0.3495, 0.8565, 0.1252], ["Mo", 0.8485, 0.5216, 0.0607], ["Se", 0.5156, 0.1873, 0.9964], ["Se", 0.5148, 0.1896, 0.1256], ["Mo", 0.0156, 0.8579, 0.062], ["Se", 0.6832, 0.5244, 0.9968], ["Se", 0.6821, 0.5207, 0.1253], ["Mo", 0.0155, 0.3563, 0.0623], ["Se", 0.6824, 0.0215, 0.9987], ["Se", 0.677, 0.0227, 0.1263], ["Al", 0.8415, 0.3967, 0.5966], ["Al", 0.0958, 0.5821, 0.6663], ["Al", 0.0842, 0.193, 0.6803], ["O", 0.1287, 0.9154, 0.8639], ["O", 0.9569, 0.5579, 0.6257], ["N", 0.9487, 0.0195, 0.343], ["N", 0.7014, 0.1599, 0.87], ["Al", 0.9422, 0.0163, 0.2704], ["Al", 0.7891, 0.0095, 0.3679], ["N", 0.3674, 0.1506, 0.2741], ["N", 0.247, 0.0873, 0.7764], ["N", 0.3663, 0.6487, 0.3951], ["N", 0.1976, 0.7418, 0.7961], ["Al", 0.9121, 0.7382, 0.5815], ["Al", 0.1145, 0.3702, 0.6027], ["N", 0.0744, 0.9026, 0.5992], ["N", 0.8424, 0.0888, 0.4372], ["Al", 0.0104, 0.8759, 0.6656], ["Al", 0.8907, 0.6035, 0.6862], ["N", 0.8665, 0.4277, 0.3419], ["N", 0.6994, 0.8266, 0.7186], ["N", 0.2991, 0.3999, 0.2364], ["Al", 0.2507, 0.6122, 0.7972], ["Al", 0.0164, 0.6633, 0.7744], ["Al", 0.5276, 0.2285, 0.6355], ["Al", 0.532, 0.9867, 0.3652], ["N", 0.8099, 0.6904, 0.3372], ["Al", 0.8221, 0.4245, 0.4776], ["N", 0.271, 0.325, 0.697], ["N", 0.1851, 0.7908, 0.4303], ["Al", 0.7765, 0.677, 0.2633], ["Al", 0.7076, 0.6736, 0.695], ["O", 0.1415, 0.2085, 0.8559], ["N", 0.5212, 0.5003, 0.5161], ["Al", 0.9606, 0.0256, 0.4597], ["N", 0.007, 0.4475, 0.4734], ["N", 0.3619, 0.6769, 0.2575], ["Al", 0.4163, 0.1018, 0.75], ["Al", 0.4646, 0.582, 0.8047], ["Al", 0.8857, 0.1176, 0.5694], ["Al", 0.6131, 0.6892, 0.5214], ["Al", 0.0902, 0.6404, 0.4777], ["Al", 0.5821, 0.5105, 0.4477], ["Al", 0.1802, 0.7814, 0.3601], ["N", 0.6401, 0.8359, 0.3566], ["N", 0.1291, 0.4238, 0.7787], ["Al", 0.8584, 0.4257, 0.2667], ["O", 0.52, 0.9062, 0.4351], ["N", 0.0374, 0.4347, 0.2561], ["Al", 0.6868, 0.3565, 0.7174], ["O", 0.6192, 0.8937, 0.8153], ["O", 0.2565, 0.6561, 0.4925], ["O", 0.16, 0.473, 0.6612], ["N", 0.7374, 0.538, 0.7281], ["N", 0.5186, 0.3835, 0.6091], ["N", 0.8858, 0.6002, 0.2459], ["Al", 0.1054, 0.1822, 0.3701], ["Al", 0.1182, 0.333, 0.2373], ["N", 0.3204, 0.5582, 0.8518], ["Al", 0.2468, 0.8621, 0.8499], ["O", 0.7816, 0.32, 0.7657], ["N", 0.4242, 0.0652, 0.606], ["Al", 0.6814, 0.2579, 0.8224], ["N", 0.2659, 0.4833, 0.5639], ["N", 0.2183, 0.9782, 0.5123], ["Al", 0.956, 0.3588, 0.7477], ["Al", 0.9489, 0.8577, 0.3636], ["N", 0.1891, 0.8064, 0.2394], ["Al", 0.8651, 0.7012, 0.4786], ["Al", 0.6216, 0.9164, 0.5895], ["N", 0.0028, 0.6944, 0.5227], ["Al", 0.3845, 0.0997, 0.5398], ["N", 0.0056, 0.016, 0.6973], ["O", 0.921, 0.8531, 0.2488], ["N", 0.8233, 0.0588, 0.2406], ["N", 0.9514, 0.8577, 0.4385], ["Al", 0.1331, 0.0652, 0.5569], ["Al", 0.2883, 0.9677, 0.291], ["O", 0.3715, 0.1885, 0.8795], ["N", 0.7009, 0.2651, 0.2501], ["Al", 0.3301, 0.2639, 0.7512], ["Al", 0.2458, 0.4651, 0.7197], ["N", 0.3839, 0.3893, 0.8035], ["N", 0.7664, 0.6835, 0.541], ["Al", 0.9421, 0.8131, 0.8529], ["O", 0.5166, 0.1142, 0.4969], ["Al", 0.4606, 0.3564, 0.3667], ["O", 0.7199, 0.055, 0.5372], ["N", 0.1082, 0.8743, 0.3279], ["Al", 0.6748, 0.0796, 0.4748], ["Al", 0.435, 0.567, 0.2436], ["N", 0.4894, 0.2699, 0.712], ["N", 0.3694, 0.8865, 0.3328], ["Al", 0.6481, 0.4932, 0.5577], ["O", 0.9026, 0.6485, 0.8221], ["Al", 0.5132, 0.7363, 0.6964], ["Al", 0.4568, 0.407, 0.6712], ["N", 0.0671, 0.3345, 0.3772], ["Al", 0.7047, 0.2619, 0.3626], ["N", 0.9133, 0.9102, 0.8055], ["Al", 0.2805, 0.2552, 0.2763], ["N", 0.0546, 0.8114, 0.7278], ["Al", 0.8308, 0.9937, 0.6933], ["Al", 0.3831, 0.3959, 0.5595], ["Al", 0.2139, 0.3692, 0.831], ["Al", 0.4704, 0.3347, 0.8481], ["N", 0.7081, 0.1047, 0.339], ["Al", 0.5421, 0.2133, 0.4424], ["Al", 0.3368, 0.77, 0.4401], ["O", 0.9784, 0.0568, 0.5293], ["Al", 0.8196, 0.2012, 0.6514], ["Al", 0.1415, 0.9374, 0.4489], ["O", 0.8513, 0.7488, 0.9093], ["Al", 0.6377, 0.6787, 0.3363], ["Al", 0.552, 0.259, 0.2788], ["Al", 0.7272, 0.5614, 0.8006], ["O", 0.5187, 0.1266, 0.3844], ["Al", 0.2629, 0.4481, 0.3888], ["N", 0.9895, 0.5356, 0.7247], ["O", 0.6394, 0.3917, 0.8317], ["O", 0.0985, 0.1713, 0.259], ["O", 0.3762, 0.9666, 0.7095], ["Al", 0.3702, 0.8964, 0.6385], ["N", 0.7696, 0.536, 0.4405], ["O", 0.2579, 0.4001, 0.4562], ["N", 0.1412, 0.1154, 0.4321], ["O", 0.5343, 0.1156, 0.7954], ["O", 0.0892, 0.2029, 0.6111], ["Al", 0.7349, 0.133, 0.2693], ["O", 0.2755, 0.787, 0.5783], ["Al", 0.2902, 0.2551, 0.4658], ["O", 0.5365, 0.537, 0.3803], ["N", 0.4069, 0.9249, 0.8773], ["Al", 0.5515, 0.7605, 0.4155], ["Al", 0.1596, 0.8349, 0.5551], ["O", 0.6398, 0.7046, 0.4533], ["Al", 0.2117, 0.1047, 0.8499], ["N", 0.9306, 0.2114, 0.7057], ["O", 0.7537, 0.4168, 0.5435], ["N", 0.9297, 0.3001, 0.5899], ["N", 0.6019, 0.6285, 0.2662], ["O", 0.5325, 0.585, 0.677], ["N", 0.6424, 0.654, 0.8133], ["Al", 0.5709, 0.9988, 0.8423], ["Al", 0.225, 0.8293, 0.7296], ["Al", 0.1925, 0.4786, 0.4978], ["Al", 0.9278, 0.2852, 0.4291], ["Al", 0.0282, 0.7839, 0.266], ["N", 0.2966, 0.2213, 0.5371], ["Al", 0.7268, 0.8364, 0.794], ["Al", 0.3718, 0.698, 0.5753], ["N", 0.7168, 0.2943, 0.6521], ["N", 0.2866, 0.3156, 0.3471], ["N", 0.8487, 0.7167, 0.6495], ["N", 0.5335, 0.7784, 0.5422], ["N", 0.3813, 0.6292, 0.7471], ["Al", 0.036, 0.4489, 0.335], ["Al", 0.0505, 0.9648, 0.7594], ["N", 0.4767, 0.8134, 0.6391], ["N", 0.7384, 0.2609, 0.4402], ["Al", 0.7766, 0.5232, 0.3647], ["Al", 0.353, 0.7155, 0.3294], ["N", 0.6134, 0.3655, 0.3374], ["N", 0.7786, 0.027, 0.6288], ["O", 0.2226, 0.7465, 0.6726], ["Al", 0.1745, 0.6302, 0.2566], ["N", 0.1605, 0.6285, 0.3289], ["N", 0.4619, 0.3152, 0.4362], ["H", 0.8985, 0.6021, 0.2064], ["H", 0.4219, 0.7704, 0.242], ["H", 0.2111, 0.8322, 0.2014], ["H", 0.8213, 0.0547, 0.2013], ["H", 0.424, 0.9984, 0.9035], ["H", 0.7573, 0.7185, 0.9037], ["H", 0.7808, 0.1737, 0.8914], ["H", 0.3424, 0.5981, 0.888]]}, "structure_after_r2scan": {"lattice_angstrom": [[11.46, 0.0, 0.0], [-5.73, 9.924, 0.0], [0.0, 0.0, 25.792]], "sites_fractional": [["Mo", 0.213, 0.7764, 0.0626], ["Se", 0.8807, 0.4412, 0.9975], ["Se", 0.8788, 0.4414, 0.1259], ["Mo", 0.3802, 0.1112, 0.0628], ["Se", 0.0476, 0.7765, 0.9972], ["Se", 0.0443, 0.7767, 0.1253], ["Mo", 0.215, 0.2771, 0.063], ["Se", 0.8802, 0.9457, 0.9977], ["Se", 0.8805, 0.9409, 0.1258], ["Mo", 0.3811, 0.6108, 0.0614], ["Se", 0.0473, 0.276, 0.9989], ["Se", 0.049, 0.2768, 0.1286], ["Mo", 0.5473, 0.9427, 0.0622], ["Se", 0.2123, 0.6096, 0.9979], ["Se", 0.2144, 0.6102, 0.127], ["Mo", 0.5474, 0.442, 0.0619], ["Se", 0.2146, 0.1115, 0.9977], ["Se", 0.2134, 0.1094, 0.1273], ["Mo", 0.7135, 0.776, 0.0615], ["Se", 0.3803, 0.4423, 0.9973], ["Se", 0.3845, 0.4464, 0.1255], ["Mo", 0.88, 0.1099, 0.0635], ["Se", 0.5475, 0.7773, 0.9967], ["Se", 0.5478, 0.7762, 0.1265], ["Mo", 0.7125, 0.2751, 0.0621], ["Se", 0.3796, 0.9442, 0.9993], ["Se", 0.3815, 0.9443, 0.1268], ["Mo", 0.8799, 0.6089, 0.0613], ["Se", 0.5466, 0.275, 0.9972], ["Se", 0.5473, 0.2769, 0.1273], ["Mo", 0.0473, 0.9442, 0.0614], ["Se", 0.7118, 0.6069, 0.9979], ["Se", 0.7141, 0.6098, 0.1262], ["Mo", 0.0475, 0.4428, 0.0631], ["Se", 0.7144, 0.109, 0.998], ["Se", 0.7114, 0.1095, 0.1267], ["Al", 0.8361, 0.3776, 0.5959], ["Al", 0.0916, 0.5652, 0.6666], ["Al", 0.0813, 0.176, 0.6803], ["O", 0.1281, 0.9033, 0.8644], ["O", 0.9525, 0.5359, 0.6255], ["N", 0.9405, 0.9998, 0.342], ["N", 0.6962, 0.1442, 0.8717], ["Al", 0.9319, 0.9952, 0.2692], ["Al", 0.7799, 0.989, 0.3674], ["N", 0.359, 0.1302, 0.2739], ["N", 0.2441, 0.0737, 0.777], ["N", 0.3566, 0.6294, 0.3959], ["N", 0.1913, 0.7244, 0.7962], ["Al", 0.9055, 0.7238, 0.5807], ["Al", 0.1088, 0.351, 0.6029], ["N", 0.0671, 0.8869, 0.5989], ["N", 0.8327, 0.0686, 0.4368], ["Al", 0.0057, 0.8563, 0.666], ["Al", 0.8805, 0.577, 0.6845], ["N", 0.8578, 0.4087, 0.3407], ["N", 0.6954, 0.8092, 0.7185], ["N", 0.2896, 0.3764, 0.2363], ["Al", 0.2456, 0.596, 0.7971], ["Al", 0.0096, 0.6494, 0.774], ["Al", 0.523, 0.2117, 0.6358], ["Al", 0.5228, 0.9677, 0.3651], ["N", 0.8023, 0.671, 0.3363], ["Al", 0.8131, 0.4049, 0.477], ["N", 0.2676, 0.3091, 0.6974], ["N", 0.1749, 0.7705, 0.4299], ["Al", 0.7704, 0.6587, 0.2625], ["Al", 0.704, 0.6565, 0.6953], ["O", 0.1397, 0.1948, 0.8576], ["N", 0.514, 0.4812, 0.5159], ["Al", 0.9517, 0.0058, 0.4596], ["N", 0.9975, 0.428, 0.4737], ["N", 0.3552, 0.6549, 0.2586], ["Al", 0.4115, 0.0855, 0.7504], ["Al", 0.4609, 0.5675, 0.8047], ["Al", 0.8733, 0.0982, 0.5677], ["Al", 0.6042, 0.6701, 0.5208], ["Al", 0.0809, 0.6217, 0.4778], ["Al", 0.5739, 0.4917, 0.4473], ["Al", 0.1711, 0.7605, 0.3596], ["N", 0.6317, 0.8152, 0.3564], ["N", 0.1249, 0.4072, 0.7789], ["Al", 0.8511, 0.4074, 0.2654], ["O", 0.5104, 0.8874, 0.4342], ["N", 0.0298, 0.4152, 0.2551], ["Al", 0.6809, 0.3375, 0.7189], ["O", 0.6203, 0.884, 0.8143], ["O", 0.2464, 0.6368, 0.4927], ["O", 0.1538, 0.4545, 0.6616], ["N", 0.7323, 0.5202, 0.7292], ["N", 0.513, 0.366, 0.6091], ["N", 0.8803, 0.5827, 0.2445], ["Al", 0.0954, 0.162, 0.3704], ["Al", 0.1085, 0.3119, 0.2348], ["N", 0.3157, 0.5432, 0.852], ["Al", 0.2421, 0.845, 0.8498], ["O", 0.7782, 0.3025, 0.7667], ["N", 0.4176, 0.0484, 0.6066], ["Al", 0.678, 0.2426, 0.8234], ["N", 0.2596, 0.4661, 0.5639], ["N", 0.2129, 0.9612, 0.512], ["Al", 0.9523, 0.3423, 0.7475], ["Al", 0.9418, 0.8384, 0.3629], ["N", 0.1858, 0.7876, 0.2393], ["Al", 0.8565, 0.6824, 0.4783], ["Al", 0.6135, 0.8974, 0.5892], ["N", 0.9955, 0.6781, 0.5227], ["Al", 0.3777, 0.0819, 0.54], ["N", 0.0014, 0.9985, 0.6966], ["O", 0.9133, 0.8335, 0.247], ["N", 0.8069, 0.0319, 0.2408], ["N", 0.9427, 0.8385, 0.4381], ["Al", 0.1256, 0.0518, 0.5588], ["Al", 0.2807, 0.9468, 0.2907], ["O", 0.3706, 0.1756, 0.8803], ["N", 0.6925, 0.246, 0.2492], ["Al", 0.3267, 0.2492, 0.7517], ["Al", 0.2415, 0.4488, 0.7199], ["N", 0.3812, 0.3747, 0.804], ["N", 0.7586, 0.6668, 0.5409], ["Al", 0.9415, 0.8048, 0.8533], ["O", 0.5098, 0.0958, 0.4967], ["Al", 0.4504, 0.3359, 0.3664], ["O", 0.7087, 0.0358, 0.5369], ["N", 0.0997, 0.8531, 0.3266], ["Al", 0.663, 0.0601, 0.4746], ["Al", 0.4256, 0.542, 0.2458], ["N", 0.4848, 0.253, 0.7123], ["N", 0.3605, 0.866, 0.3331], ["Al", 0.6421, 0.4766, 0.5576], ["O", 0.8992, 0.637, 0.8238], ["Al", 0.5086, 0.7195, 0.6962], ["Al", 0.4524, 0.3904, 0.6713], ["N", 0.0566, 0.3137, 0.3772], ["Al", 0.6958, 0.2425, 0.3623], ["N", 0.9107, 0.8975, 0.8048], ["Al", 0.268, 0.231, 0.2757], ["N", 0.0531, 0.7991, 0.7288], ["Al", 0.8269, 0.9762, 0.6927], ["Al", 0.3765, 0.3773, 0.5596], ["Al", 0.2102, 0.3544, 0.8318], ["Al", 0.4684, 0.3211, 0.8485], ["N", 0.6988, 0.0851, 0.3387], ["Al", 0.5326, 0.194, 0.442], ["Al", 0.3274, 0.7505, 0.4404], ["O", 0.9701, 0.0407, 0.5292], ["Al", 0.8151, 0.1833, 0.6513], ["Al", 0.1322, 0.9178, 0.4497], ["O", 0.8579, 0.7645, 0.9121], ["Al", 0.6305, 0.6588, 0.3359], ["Al", 0.5434, 0.2405, 0.2781], ["Al", 0.724, 0.5477, 0.8015], ["O", 0.5103, 0.1077, 0.3843], ["Al", 0.2525, 0.4279, 0.3892], ["N", 0.984, 0.5196, 0.7249], ["O", 0.6376, 0.3779, 0.8326], ["O", 0.0869, 0.1486, 0.256], ["O", 0.3726, 0.9497, 0.7105], ["Al", 0.3643, 0.8788, 0.6383], ["N", 0.7615, 0.5169, 0.4401], ["O", 0.247, 0.3795, 0.4566], ["N", 0.1323, 0.0953, 0.4321], ["O", 0.5299, 0.1012, 0.7963], ["O", 0.0914, 0.1873, 0.6112], ["Al", 0.7253, 0.1134, 0.2689], ["O", 0.2686, 0.7699, 0.5784], ["Al", 0.2809, 0.2347, 0.4661], ["O", 0.5281, 0.5171, 0.3796], ["N", 0.402, 0.903, 0.8768], ["Al", 0.5425, 0.7406, 0.4153], ["Al", 0.1529, 0.8182, 0.5549], ["O", 0.6306, 0.6842, 0.4528], ["Al", 0.2103, 0.0914, 0.8505], ["N", 0.9267, 0.1945, 0.7052], ["O", 0.7466, 0.3983, 0.5432], ["N", 0.9234, 0.2797, 0.5896], ["N", 0.5948, 0.6068, 0.2658], ["O", 0.529, 0.5683, 0.677], ["N", 0.6388, 0.6399, 0.8149], ["Al", 0.5666, 0.984, 0.842], ["Al", 0.2207, 0.8126, 0.7298], ["Al", 0.1835, 0.4597, 0.4981], ["Al", 0.9184, 0.2651, 0.4292], ["Al", 0.0229, 0.7662, 0.2637], ["N", 0.29, 0.2032, 0.5372], ["Al", 0.7246, 0.8223, 0.7938], ["Al", 0.364, 0.6797, 0.5747], ["N", 0.7129, 0.2784, 0.6527], ["N", 0.2762, 0.2953, 0.3465], ["N", 0.8445, 0.6959, 0.6496], ["N", 0.5255, 0.7607, 0.5413], ["N", 0.377, 0.6134, 0.7471], ["Al", 0.027, 0.4283, 0.3343], ["Al", 0.0478, 0.9507, 0.7592], ["N", 0.4707, 0.7951, 0.6387], ["N", 0.7302, 0.2416, 0.4395], ["Al", 0.7674, 0.5035, 0.3639], ["Al", 0.3448, 0.6956, 0.3301], ["N", 0.604, 0.3453, 0.3371], ["N", 0.7722, 0.0082, 0.6282], ["O", 0.2163, 0.7302, 0.6726], ["Al", 0.1679, 0.6097, 0.2565], ["N", 0.1529, 0.6076, 0.3287], ["N", 0.4523, 0.2959, 0.436], ["H", 0.8912, 0.5834, 0.205], ["H", 0.4186, 0.7471, 0.2427], ["H", 0.2123, 0.8126, 0.2016], ["H", 0.7988, 0.0195, 0.2019], ["H", 0.4183, 0.9768, 0.9028], ["H", 0.7632, 0.7307, 0.9055], ["H", 0.7797, 0.155, 0.8891], ["H", 0.3399, 0.5872, 0.8874]]}, "definitions": "The barrier for holes is the channel's valence edge less the insulator's, and that for electrons is the insulator's conduction edge less the channel's. By our own rule, the glass's valence edge passes over one filled level for every 20 anions, which in oxides usually puts it 0.2 to 0.7 eV under the highest, and with nitrogen can put it further. Its conduction edge passes over up to as many empty levels that are spread over fewer than ten atoms.", "run_times": ["r²SCAN and HSE06 on the channel in our DFT code, 2 runs (3 to 12 atoms): 10 to 58 s each on 16 vCPUs (AMD EPYC).", "melt, quench and vibrations of the glass with PET-MAD, 6 runs (135 atoms): 2,981 to 3,969 s each on 4 vCPUs (AMD EPYC).", "r²SCAN relaxation of the glass in our DFT code, 6 runs (135 atoms): 101 to 313 s each on 16 vCPUs (AMD EPYC, Intel Xeon).", "levels of the glass in our DFT code, once with HSE06 and twice with dielectric-dependent PBE0, 6 runs (135 atoms): 125 to 267 s each on 16 vCPUs (AMD EPYC).", "melt and quench of the film with PET-MAD, 16 runs (176 atoms): 951 to 3,625 s each on 4 vCPUs (AMD EPYC, Intel Xeon).", "relaxation of the sheet on the film with PET-MAD and D3, 16 runs (212 atoms): 435 to 797 s each on 4 vCPUs (AMD EPYC).", "r²SCAN+rVV10 relaxation of the stack in our DFT code, 16 runs (212 atoms): 73 to 247 s each on 16 vCPUs (AMD EPYC, Intel Xeon)."]}